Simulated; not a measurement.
{"formula": "Tl3DySb2S6", "space_group": "C2/m", "property": "relaxed structure and formation energy", "method": {"name": "r²SCAN+rVV10", "program": "our DFT code"}, "notes": ["A learned potential took the relaxation's first steps, and DFT finished it. No distortion of lower symmetry was looked for, except any that an order of spins or orbitals brings, so the crystal may be unstable against one.", "The values with spin–orbit coupling rest on a further run, with no atom moved. All the others leave it out. In our tests on six compounds, our DFT code and VASP differed by 0.01 eV per atom on average in the coupling's effect on the formation energy.", "The hull is built from a list of measured and predicted phases of these elements, in the same method. Most of those were relaxed by a learned potential and then loosely by DFT, which in a few left the potential's cell as it was.", "A label such as Tl1 counts that element's sites, in the structure's order.", "Our list of phases has no other structure of this formula, so none was compared.", "Dy is calculated as trivalent, with its 4f electrons held in the core, so their moment and levels are left out. Its PAW file is pslibrary's, regenerated with an added f projector that was set by agreement with VASP.", "Holding 4f in the core leaves false steps in formation energy from one lanthanide to the next. The energy above the hull mostly cancels these steps. A frozen 4f shell overstates the lanthanides' contraction. In our r²SCAN tests against measured cells, insulators' volumes were typically 2% too large with Pr or Nd and 1 to 2% too small with Dy to Tm, against 0.5% too large with Y, La or Lu.", "Without spin–orbit coupling, a narrow gap in r²SCAN+rVV10 of a compound of Sb, Te, Hg or Tl can be too wide as well as too narrow.", "With spin–orbit coupling a gap in r²SCAN+rVV10 is usually too narrow, so it needn't be nearer the real one than the gap without.", "Its values with spin–orbit coupling are our DFT code's without it, plus the changes that VASP finds in r²SCAN, since our DFT code can't add it with our PAW files that hold 4f electrons in the core."], "structure": {"cell": {"a": 6.932, "b": 12.007, "c": 7.722, "beta": 107.39}, "sites": [["Tl", "2a", 0, 0, 0], ["Tl", "4g", 0, 0.3342, 0], ["Dy", "2d", 0, 0.5, 0.5], ["Sb", "4h", 0, 0.1666, 0.5], ["S", "4i", 0.2351, 0, 0.7017], ["S", "8j", 0.2337, 0.3342, 0.7033]], "relaxed_in": "r²SCAN+rVV10", "before_relaxation": {"source": "a calculated one from the Alexandria database", "space_group": "C2/m", "cell": {"a": 7.022, "b": 12.165, "c": 7.791, "beta": 107.49}, "sites": [["Tl", "2a", 0, 0, 0], ["Tl", "4g", 0, 0.3336, 0], ["Dy", "2d", 0, 0.5, 0.5], ["Sb", "4h", 0, 0.1665, 0.5], ["S", "4i", 0.235, 0, 0.6998], ["S", "8j", 0.2329, 0.3343, 0.7012]]}}, "values": {"formation_energy_eV_per_atom": -0.833, "energy_above_hull_meV_per_atom": 26, "band_gap_eV": 1.03, "gap_is_direct": false, "least_direct_gap_eV": 1.08, "density_g_per_cm3": 6.56, "volume_Å3_per_atom": 25.56, "magnetic_order_without_4f_moments": "none", "formation_energy_with_spin_orbit_eV_per_atom": -0.798, "band_gap_with_spin_orbit_eV": 0.91, "least_direct_gap_with_spin_orbit_eV": 0.95, "dimensions_of_bonding": 3, "is_polar": false, "nearest_neighbours_Å": {"Dy–S": 2.74, "Sb–S": 2.75, "Tl–S": 3.18}, "neighbours": {"Tl1": "6 S (4 at 3.18 and 2 at 3.19 Å) [TlS₆ octahedron, angles 78 to 102°]", "Tl2": "6 S (4 at 3.18 and 2 at 3.20 Å) [TlS₆ octahedron, angles 78 to 102°]", "Dy": "6 S at 2.74 Å [DyS₆ octahedron, angles 87 to 93°]", "Sb": "6 S (2 at 2.75 and 4 at 2.76 Å) [SbS₆ octahedron, angles 86 to 93°]", "S1": "1 Dy at 2.74 Å, 2 Sb at 2.75 Å and 3 Tl (2 at 3.18 and 1 at 3.19 Å)", "S2": "1 Dy at 2.74 Å, 2 Sb at 2.76 Å and 3 Tl (2 at 3.18 and 1 at 3.20 Å)"}, "shortest_distances_of_other_pairs_Å": {"Tl–Tl": 3.98}, "lowest_mixture_of_other_formulas": [{"formula": "TlSbS2", "space_group": "P-1", "share_of_atoms": 0.667, "formation_energy_eV_per_atom": -0.419}, {"formula": "TlDyS2", "space_group": "R-3m", "share_of_atoms": 0.333, "formation_energy_eV_per_atom": -1.739, "structure_is_from": "the Materials Project"}], "energy_above_that_mixture_meV_per_atom": 26}, "notes_on_the_results": {"notes": ["Through its 6 S, each Tl shares edges with 6 Tl, 2 Dy and 4 Sb, and corners with 2 Dy and 4 Sb. Through its 6 S, Dy shares edges with 6 Tl and 6 Sb, and corners with 6 Tl. Through its 6 S, Sb shares edges with 6 Tl, 3 Dy and 3 Sb, and corners with 6 Tl.", "The formation energy is relative to hcp Tl, hcp Dy (taken without spin, though weak 5d moments would lower that metal by about 20 meV per atom in r²SCAN with 4f frozen), rhombohedral Sb and orthorhombic S₈.", "No moments survive from a start with parallel spins.", "The band gap is indirect, from a point near k = (0, 0.67, 0) to the zone-boundary point k = (0, 1, 0). At their nearest, the two edges' k-points lie 0.17 Å⁻¹ apart. The least direct gap lies at the zone-boundary point k = (0, 1, 0). Here k is in the reciprocal axes of the conventional cell.", "In VASP's r²SCAN, the gap with spin–orbit coupling is 0.95 eV, against 1.08 eV without it. Its band edges weren't searched for again with spin–orbit coupling, so its gap with that may be too wide."], "on_the_method": {"known_error": "On compounds with a large volume per atom in our tests, it missed measured formation enthalpies by 0.06 eV per atom and volumes by 1.7% on average. Its competing phases and elements may have used any of our builds. Put on one zero, their energies agreed within 0.13 meV per atom in nine of ten, but about one magnetic run in fifty ended in another state."}}, "run_times": {"relaxation_and_ground_state": ["The learned potential PET-OMat, first guess at the structure, which DFT may not use (12 atoms): 9 s on 4 vCPUs (Intel Xeon).", "Our DFT code, r²SCAN+rVV10 single point (12 atoms, 40 k-points, spin-polarised): 13 s on 4 vCPUs (Intel Xeon).", "Our DFT code, r²SCAN+rVV10 relaxation, 2 runs (12 atoms): 16 s (40 k-points, 6 steps) and 16 s (135 k-points, 5 steps) on 16 vCPUs (Intel Xeon).", "Our DFT code, r²SCAN+rVV10 single point with band energies, 2 runs (12 atoms, 32 k-points): 13 s (bands at 78 k-points) and 15 s (bands at 55 k-points) on 16 vCPUs (Intel Xeon).", "Our DFT code, r²SCAN+rVV10 single point with band energies (12 atoms, 32 k-points, bands at 17 k-points): 16 s on 4 vCPUs (Intel Xeon)."]}}